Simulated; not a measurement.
{"formula": "Ba3ScHf2O9", "space_group": "P-3m1", "property": "orbital make-up of the electronic states", "method": {"name": "r²SCAN, with Löwdin's projections of the states", "program": "our DFT code", "known_error": "In our tests on 61 crystals, our DFT code and VASP agreed within 0.05 eV on a centre and 1 point on a share nine times in ten, but another choice of orbitals often changes a share by 10 to 60% of itself, and typically moves a centre by 0.1 eV, or by 0.3 for an early metal's d and 0.7 for a metal's p."}, "notes": ["Our DFT code projects the states on free atoms' orbitals, made orthogonal by Löwdin's method, and our own script averages over energy, so counts and shares are approximate.", "A shell's centre is the mean energy of the middle 80% of its filled states, over all its element's atoms, and its marks are the means around their 10% and 90% points. Its count includes its share of the bonds, so a formally empty shell has one too.", "What a shell has below the lowest energy that is counted, as in the 2s bands of N, O and F, is left out, so its count can be short.", "Energies are from the Fermi level, and states are counted down to −12 eV, or −17 for Ba 5p. A shell may have gaps between its marks, so its centre is a mean and needn't be a level. Weight in a distant band can pull a mark far out, and the centre too.", "Densities of states are of both spins, and are converged to about 5%, except beside narrow peaks and in dips. Those at the Fermi level are averaged over about 0.1 eV, so beside a steep edge they take in its tail.", "The rest of the states lies in shells that aren't named, such as most elements' outer s, or in no orbital, as between the atoms. Most metals' empty p shells aren't projected on, so their neighbours' counts and shares take in part of that weight.", "The empty d shell of Ba is projected on for the shares, and not for the counts.", "The d shells of Ba and Sc are wide enough to take in part of the neighbours' states, so their weight in the filled states and at the Fermi level can be too high.", "These states are calculated without spin–orbit coupling, which would split Ba 5p and Hf 5d.", "The remaining notes are on the crystal's structure and ground state.", "r²SCAN can give a metal moments that are too large, or that the real one lacks, and can choose the wrong order."], "caution": "The crystal's structure or ground state is in some doubt; see the notes after the results.", "values": {"filled_shells": {"Ba 5p": {"electrons_per_atom": 5.9, "centre_eV": -10.45, "lower_mark_eV": -10.7, "upper_mark_eV": -9.5}, "Sc 3d": {"electrons_per_atom": 1.2, "centre_eV": -2.14, "lower_mark_eV": -3.9, "upper_mark_eV": -1.0}, "Hf 5d": {"electrons_per_atom": 1.8, "centre_eV": -2.63, "lower_mark_eV": -4.6, "upper_mark_eV": -1.6}, "O 2p": {"electrons_per_atom": 5.1, "centre_eV": -1.59, "lower_mark_eV": -3.2, "upper_mark_eV": -0.4}}, "states_at_the_fermi_level_per_eV_per_atom": 0.37, "mean_states_per_eV_per_atom_in_ranges_from_the_fermi_level": {"−1.5 to 0 eV": 1.01, "−0.3 to 0 eV": 0.73, "0 to 0.3 eV": 0.22, "0 to 1.5 eV": 0.045}, "shares_at_the_fermi_level_percent": {"O 2p": 96, "Ba 5d": 2, "the rest": 2}, "states_at_the_fermi_level_per_eV_per_atom_of_its_element": {"Ba 5d": 0.033, "Sc 3d": 0.011, "Hf 5d": 0.009, "O 2p": 0.6}}, "structure": {"cell": {"a": 5.911, "c": 7.249}, "sites": [["Ba", "1a", 0, 0, 0], ["Ba", "2d", "1/3", "2/3", 0.3374], ["Sc", "1b", 0, 0, 0.5], ["Hf", "2d", "1/3", "2/3", 0.8321], ["O", "3e", 0.5, 0, 0], ["O", "6i", 0.1679, 0.8321, 0.6685]], "relaxed_in": "r²SCAN", "starting_structure": "a calculated one from the Alexandria database"}, "ground_state": {"method": "r²SCAN", "program": "our DFT code", "energy_above_hull_meV_per_atom": 32, "magnetic_order": "ferromagnetic", "kind_of_order_is_decided_in_this_method": false}, "notes_on_the_results": {"notes": ["Within 1.5 eV of the Fermi level the density of states, per eV and atom and averaged over about 0.1 eV, is highest (1.54) at −0.60 eV. It stays above half of that from −1.13 to −0.18 eV. Within 1.5 eV of the Fermi level it is lowest (0.000) at the upper end of that range.", "The remaining notes are on the crystal's structure and ground state.", "The magnetic order is undecided, since the lowest states are too close to rank with confidence.", "The ground state's Fermi level lies about 0.2 eV below a gap of about 4.3 eV, with 1 hole between them for every 15 atoms. The crystal's carriers and moments are those of holes in its anions' p bands. A functional without exact exchange spreads such holes too far, and so can a hybrid on the same symmetric structure. A real crystal would probably trap them, on single anions or in bonds between two, and not be a magnetic metal."]}, "run_times": {"this_property": ["Our DFT code, r²SCAN single point with density of states, 2 runs (15 atoms, 245 k-points, 1,521-point k-mesh for the density of states, spin-polarised): 56 to 57 s each on 16 vCPUs (AMD EPYC).", "Of these, the runs added for the analysis of the shells (methods run: r²SCAN) used 15 vCPU-minutes.", "Of these, the runs added for the analysis of the Fermi level (methods run: r²SCAN) used 15 vCPU-minutes.", "A calculation may also rest on runs that weren't added for it."]}}